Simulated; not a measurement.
{"formula": "FeBO3", "space_group": "R-3c", "property": "core-level binding energy in X-ray photoemission", "of": {"line": "B 1s"}, "method": {"name": "HSE06 without the valence electrons' spin–orbit coupling, with a core electron taken out of one atom in a supercell of 80 atoms, and the valence electrons relaxed (ΔSCF)", "program": "dft", "known_error": "In our tests without moments, this calculation in HSE06 missed 25 measured lines of B to Ti by 0.45 eV on average, mostly on the low side."}, "notes": ["The spins were started in the crystal's antiferromagnetic order, but without its U.", "Counted from the valence band's top, an energy tells as much of that top as of the atom's charge, and a spectrum that is counted from the Fermi level would lie higher.", "The energies are the calculation's own, with no measured line to set their scale. In the supercell, the DFT code's search for a lower state of the electrons was off. Satellites, vibrations and surfaces are left out.", "The remaining notes are on the crystal's structure and ground state.", "In our tests on oxides, the gap in r²SCAN with a U missed measured ones by 0.5 eV on average, and was about as often too wide as too narrow.", "r²SCAN+U can choose the wrong magnetic order, or give one to a crystal that really has none."], "values": {"binding_energy_from_the_valence_band_top_eV": 188.06, "counted_from": "the valence band's top"}, "structure": {"cell": {"a": 4.633, "c": 14.535}, "sites": [["Fe", "6b", 0, 0, 0], ["B", "6a", 0, 0, 0.25], ["O", "18e", 0.2972, 0, 0.25]], "relaxed_in": "r²SCAN+U (U = 2.5 eV on Fe)", "starting_structure": "a measured one from the Crystallography Open Database"}, "ground_state": {"method": "r²SCAN+U", "program": "dft", "energy_above_hull_meV_per_atom": 0, "magnetic_order": "antiferromagnetic"}, "notes_on_the_results": {"notes": ["The same calculation in plain r²SCAN gives 189.37 eV. Part of that difference is the core's own, and alike in all of the element's crystals.", "The hole leaves the supercell charged. The DFT code adds 0.39 eV for its periodic images, with the electrons' permittivity of 5.6 to 6.0 that it gives in PBEsol+U."]}, "run_times": {"this_property": ["HSE06 single point (10 atoms, 72 k-points, spin-polarised): 14 s on 16 vCPUs (AMD EPYC).", "PBEsol+U DFPT permittivity and Born charges with their ground state (10 atoms, 200 k-points, further k-points of its own for the field's response, spin-polarised): 19 s on 16 vCPUs (AMD EPYC).", "pydefect, image-charge correction: 2 s on 4 vCPUs (Intel Xeon).", "HSE06 ΔSCF core-level binding energy from a ground state and a core-hole run (80 atoms, 9 k-points, spin-polarised): 36 min on 16 vCPUs (AMD EPYC).", "r²SCAN+U single point (10 atoms, 72 k-points, spin-polarised): 7 s on 4 vCPUs (AMD EPYC).", "r²SCAN single point (10 atoms, 72 k-points, spin-polarised): 6 s on 4 vCPUs (AMD EPYC).", "r²SCAN ΔSCF core-level binding energy from a ground state and a core-hole run (80 atoms, 9 k-points, spin-polarised): 94 s on 16 vCPUs (AMD EPYC).", "Together these used 10 vCPU-hours."]}}